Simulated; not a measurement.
{"formula": "ScRuSn", "space_group": "I4/mmm", "property": "relaxed structure and formation energy", "method": {"name": "r²SCAN", "program": "dft", "known_error": "On alloys and other crystals with few anions or none in our tests, it missed measured formation enthalpies by 0.05 eV per atom and volumes by 1.5% on average. Its competing phases and elements may have used one too. Put on one zero, their energies agreed within 0.13 meV per atom in nine of ten, but about one magnetic run in fifty ended in another state."}, "notes": ["A learned potential took the relaxation's first steps, and DFT finished it. No distortion of lower symmetry was looked for, except any that an order of spins or orbitals brings, so the crystal may be unstable against one.", "The values with spin–orbit coupling rest on a further run, with no atom moved. All the others leave it out.", "The hull is built from a list of measured and predicted phases of these elements, in the same method. Most of those were relaxed by a learned potential and then loosely by DFT, which in a few left the potential's cell as it was.", "In our tests the cohesive energies of 22 transition metals missed by 0.4 eV per atom on average, and a compound carries its elements' errors in proportion.", "The states at the Fermi level are averaged over about 0.1 eV.", "r²SCAN puts grey tin, the reference for Sn, about 0.1 eV per atom too far below white tin, the metal (against the real difference in Mehl et al., arXiv:2010.07168). So a metal's formation energy can be about 0.1 eV too high for each Sn atom, as our fit to measured intermetallics also finds, with a wide scatter. That changes its energy above the hull only where elemental Sn is a competing phase."], "values": {"formation_energy_eV_per_atom": -0.657, "energy_above_hull_meV_per_atom": 0, "cohesive_energy_eV_per_atom": 5.19, "band_gap_eV": 0.0, "states_at_fermi_level_per_eV_per_atom": 0.27, "unenhanced_sommerfeld_coefficient_mJ_per_K2_per_mol_of_atoms": 0.63, "density_g_per_cm3": 7.2, "volume_Å3_per_atom": 20.36, "magnetic_order": "none", "formation_energy_with_spin_orbit_eV_per_atom": -0.657, "band_gap_with_spin_orbit_eV": 0.0, "states_at_fermi_level_with_spin_orbit_per_eV_per_atom": 0.27, "dimensions_of_bonding": 3, "is_polar": false, "nearest_neighbours_Å": {"Ru–Sn": 2.74, "Sc–Ru": 2.74}, "neighbours": {"Sc": "4 Ru at 2.74 Å, 5 Sn (4 at 3.06 and 1 at 3.16 Å) and 1 Sc at 3.38 Å", "Ru": "4 Sn at 2.74 Å, 4 Sc at 2.74 Å and 4 Ru at 3.06 Å [distorted cuboctahedron]", "Sn": "4 Ru at 2.74 Å and 5 Sc (4 at 3.06 and 1 at 3.16 Å)"}, "shortest_distances_of_other_pairs_Å": {"Sn–Sn": 3.37}, "lowest_mixture_of_other_formulas": [{"formula": "ScRu2Sn", "space_group": "Fm-3m", "share_of_atoms": 0.667, "formation_energy_eV_per_atom": -0.535, "structure_is_from": "the Materials Project"}, {"formula": "ScSn", "space_group": "I4_1/amd", "share_of_atoms": 0.333, "formation_energy_eV_per_atom": -0.695, "structure_is_by_analogy": true}], "energy_above_that_mixture_meV_per_atom": -69}, "structure": {"cell": {"a": 4.322, "c": 13.078}, "sites": [["Sc", "4e", 0, 0, 0.1294], ["Ru", "4c", 0, 0.5, 0], ["Sn", "4e", 0, 0, 0.371]], "relaxed_in": "r²SCAN", "before_relaxation": {"source": "a calculated one from the Open Quantum Materials Database", "space_group": "I4/mmm", "cell": {"a": 4.334, "c": 13.138}, "sites": [["Sc", "4e", 0, 0, 0.1296], ["Ru", "4c", 0, 0.5, 0], ["Sn", "4e", 0, 0, 0.3693]]}}, "notes_on_the_results": {"notes": ["The formation energy is relative to hcp Sc (ferromagnetic in r²SCAN, unlike the real metal; the moments lower it by about 40 meV per atom), hcp Ru and grey Sn.", "Another structure of this formula, one built by analogy with a form of ScRuGe, in space group P-62m, lies 142 meV per atom above the crystal.", "The relaxed crystal is itself among the listed phases, one from OQMD.", "No lower state came from starting with parallel spins.", "Its electrons could fill whole bands, but these overlap the next by at least 1.18 eV."]}, "run_times": {"relaxation_and_ground_state": ["The learned potential PET-MAD, first guess at the structure, which DFT may not use (6 atoms): 12 s on 4 vCPUs (AMD EPYC).", "r²SCAN single point, 5 runs (6 atoms): from 6 s (256 k-points, light settings) to 16 s (800 k-points) on 4 vCPUs (AMD EPYC), summing to 60 s.", "r²SCAN relaxation (6 atoms, 288 k-points, 6 steps): 21 s on 4 vCPUs (AMD EPYC).", "r²SCAN single point with band energies (6 atoms, 400 k-points, bands at 172 k-points): 21 s on 4 vCPUs (AMD EPYC).", "r²SCAN single point with density of states (6 atoms, 147 k-points, 1,176-point k-mesh for the density of states): 11 s on 4 vCPUs (AMD EPYC).", "r²SCAN+SOC single point with density of states (6 atoms, 147 k-points, 1,176-point k-mesh for the density of states): 17 s on 16 vCPUs (AMD EPYC).", "Together these used 13 vCPU-minutes."]}}